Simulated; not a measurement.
{"formula": "RaMg2OsH8", "space_group": "P4_2/mmc", "property": "spin–orbit splittings at the band edges", "method": {"name": "r²SCAN with spin–orbit coupling", "program": "dft", "known_error": "In our tests on 11 semiconductors with no atom heavier than tellurium, r²SCAN's split-off energies were typically 5% under the measured ones (in Carrier and Wei, arXiv:cond-mat/0403409), while its gaps are usually too narrow, and its spin splittings have had only one test against measurement (Sakano et al., arXiv:1205.3005)."}, "notes": ["The bands, and so the gap, were made self-consistent with spin–orbit coupling, with no atom moved.", "The crystal has an inversion, which with time reversal keeps every level twofold, so no band's spins are split.", "Coordinates of k are in the reciprocal axes of the conventional cell.", "The remaining notes are on the crystal's structure and ground state.", "Nearly all the compounds of Ra from which the hull is built are copies of like elements' compounds, so a missing competing phase is likelier than usual.", "The gap in r²SCAN is typically 20 to 30% too narrow, by our tests.", "With spin–orbit coupling a gap in r²SCAN is usually too narrow, so it needn't be nearer the real one than the gap without."], "values": {"r²SCAN_gap_without_the_coupling_eV": 2.48, "r²SCAN_gap_with_the_coupling_eV": 2.35, "valence_top_at": "near k = (0.5, 0.5, 0.39)", "conduction_bottom_at": "M", "valence_spin_splitting_meV": 0, "valence_spin_splitting_coefficient_α_eV_Å": 0, "conduction_spin_splitting_meV": 0, "conduction_spin_splitting_coefficient_α_eV_Å": 0}, "structure": {"cell": {"a": 5.031, "c": 10.917}, "sites": [["Ra", "2c", 0, 0.5, 0], ["Mg", "4i", 0, 0.5, 0.3599], ["Os", "2e", 0, 0, 0.25], ["H", "4g", 0, 0, 0.0953], ["H", "4k", 0.2444, 0.5, 0.5], ["H", "8n", 0.2409, 0.2409, 0.25]], "relaxed_in": "r²SCAN", "starting_structure": "a guess, made by putting other elements into another crystal's structure, with its cell estimated from like compounds, by learned potentials and a fit to DFT's volumes"}, "ground_state": {"method": "r²SCAN", "program": "dft", "energy_above_hull_meV_per_atom": 0, "magnetic_order": "none"}, "notes_on_the_results": {"notes": ["Without the coupling, neither edge is a threefold level that lies clear of the other bands, so no split-off energy is given."]}, "run_times": {"this_property": ["r²SCAN+SOC single point with band energies (24 atoms, 75 k-points, with a search for the band edges over many further k-points): 3.7 min on 16 vCPUs (Intel Xeon)."]}}